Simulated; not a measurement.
{"formula": "CsSiF5", "space_group": "Imm2", "property": "Bader charges", "method": {"name": "r²SCAN, with Bader's analysis of the density", "program": "our DFT code", "known_error": "In our tests on over 100 crystals, our DFT code's and VASP's mean charges of an element differed by 0.01 e in the median, and by about 0.3 e at most, in perchlorates, where our DFT code's match a calculation with all the electrons."}, "notes": ["A Bader charge is not an oxidation state: in a salt it's usually smaller, and in an alloy it also counts how the atoms share the space.", "Our own script averages the atoms' charges, and gives any maximum of the density on a bond between two like atoms of a non-metal or metalloid to those atoms.", "The remaining notes are on the crystal's structure and ground state.", "The gap of a halide in r²SCAN is typically 25 to 35% too narrow, by our tests."], "structure": {"cell": {"a": 6.582, "b": 9.123, "c": 5.145}, "sites": [["Cs", "2a", 0, 0, 0], ["Si", "2b", 0, 0.5, 0.1037], ["F", "2b", 0, 0.5, 0.418], ["F", "4c", 0.2738, 0, 0.4747], ["F", "4d", 0, 0.3182, 0.0902]], "relaxed_in": "r²SCAN", "starting_structure": "a calculated one from the Alexandria database"}, "values": {"mean_charges_e": {"Cs": 0.97, "Si": 3.4, "F": -0.87}, "mean_basin_volumes_Å3": {"Cs": 37.1, "Si": 2.6, "F": 17.0}}, "ground_state": {"method": "r²SCAN", "program": "our DFT code", "energy_above_hull_meV_per_atom": 51, "magnetic_order": "none"}, "notes_on_the_results": {"notes": ["The basins leave out 19% of the cell, where the density is under 0.001 electrons per bohr³."]}, "run_times": {"this_property": ["Our DFT code, r²SCAN single point with Bader charges (7 atoms, 256 k-points): 20 s on 4 vCPUs (Intel Xeon)."]}}